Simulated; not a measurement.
{"property": "core-level binding energies and their shifts (XPS)", "surface": "bare C54-TiSi₂(001)", "species": "TiCl4 (titanium tetrachloride), after a reaction on the surface. It is split into Cl3Ti (bonded to the surface's Si and Ti) and Cl (bonded to the surface's Ti). Within the adsorbate 1 Ti–Cl bond opened.", "structure_from": "r²SCAN+rVV10 in our DFT code relaxed it, after a search with a learned potential. That search was for the whole adsorbate and met this product on the way, so other products may lie lower, and the barrier to it wasn't calculated. In that functional it lies at -4.43 eV from the clean slab and the free adsorbate.", "series": ["Core levels of the products of the adsorption of compounds of Ti on bare C54-TiSi₂(001), changing the ligands", "Core levels of the products of the adsorption of the compounds MCl4 on bare C54-TiSi₂(001), changing the central atom M", "Core levels of the products of the adsorption of TiCl4 on bare silicides and aluminides, changing the compound"], "slab": "The slab was cut from the bulk crystal, with 4 atomic layers. The lowest 2 are held at the bulk's places. Here its cell has 33 Ti, 64 Si and 4 Cl in all, on 1.57 nm², which makes 0.64 of the added species per nm². This four-layer slab takes a slight (2×1) distortion, which is calculated and not a measured one. The clean face is metastable, as a rearranged form of a slab of 96 atoms lies about 1.1 eV lower in r²SCAN+rVV10.", "definition": "A binding energy is the energy that takes one electron out of that atom's core shell, with the other electrons relaxed and the nuclei held, as in the main line of an X-ray photoelectron spectrum (XPS). It counts from the Fermi level. For a shift from a gas, the clean face's work function is added. A shift is this line less the other, so that a positive one is a higher binding energy. Its initial-state part is the change in the depth of the shell's Kohn–Sham level without a hole, and its final-state part is the rest, which is negative where the hole is better screened. Satellites, multiplets and vibrations are left out.", "method": "Plane-wave PAW DFT in VASP 6.6.1, in r²SCAN, RPBE and PBEsol, all on that one structure, with a cutoff of 450 eV, real-space projectors, Gaussian smearing of 0.15 eV, a Γ-centred 3×3 mesh, and the Coulomb kernel cut off across the vacuum. The PAW files are Ti_sv, Si_GW and Cl_GW. Each energy is the difference of two self-consistent total energies, with and without the hole (ΔSCF). The hole is spherical and has no spin, and the rest of the core is frozen. The runs have no spin. The electron goes to the Fermi level. Our own classical correction, for a charge and its mirror image with the calculated dipole, takes out the repulsion of the hole's periodic images. Charges are Bader's, from critic2, and count the hole's own. They're only a rough guide to a shift, since a hole makes its atom's basin swell, and the border between two atoms of one element moves easily. So a species' gain of Bader electrons overstates what the hole draws from the slab, most of all where its atom is bonded to the surface. A bond here is a distance within about 0.4 Å of the sum of two covalent radii.", "scale": "The calculation gives only differences, so each functional is made to match one measured line of each element, which no shift depends on: Ti 2p3/2 at 453.8 eV from the Fermi level in titanium (as given by the X-Ray Data Booklet); Cl 2p3/2 at 207.39 eV in HCl gas (as given by Beach, 1985); Si 2p3/2 at 107.1 eV in SiH4 gas (our estimate from the 107.3 eV that Ozaki et al., 2016 give for Si 2p, which we take for the doublet's centre).", "known_errors": "Our lab check was on faces of metals, clean and with atoms or small molecules. r²SCAN missed 19 measured shifts of the substrate's own top atoms by 0.07 eV on average, or 20% of their mean size (RPBE by 0.06 eV and PBEsol by 0.06 eV), and by 0.1 at most, and had the right sign in 15 of the 15 of 0.2 eV or more. It missed 34 binding energies by 0.20 eV on average, or 0.05% (RPBE by 0.26 eV and PBEsol by 0.27 eV), and by 0.7 at most. In a change of those from one species or surface to another it missed by 0.29 eV, or 23% of the changes' mean size. That met our own marks. It had no case like this one, with such a species on this sort of substrate, so these values' errors may be larger. A transition metal's own line in a compound is less sure: r²SCAN missed 6 measured shifts of Ti, Cr, Fe and Co between gases by 0.45 eV on average, or 18% (HSE06 by 0.30 eV). The scale of Ti is set in a metallic crystal, and carries over to other materials less well. On such scales r²SCAN's binding energies of gases were off from measurements by -0.1 to +0.1 eV for Sn, -1.2 to -0.3 eV for Ti, -1.1 to -0.3 eV for Cr, +0.3 to +0.4 eV for Fe and +0.2 to +0.9 eV for Co (at most 0.3%), and no other element was tested. A distance between such a line and another element's has that error too, and shifts between like compounds should be surer. On the molecules by which we chose the PAW files, r²SCAN's shifts differed on average from those of all-electron PySCF, whose whole core relaxes, by 0.09 eV for Ti (3%; 3 molecules; 0.10 eV in the final-state part alone), 0.09 eV for Cl (3%; 7 molecules; 0.03 eV in the final-state part alone) and 0.18 eV for Si (7%; 6 molecules; 0.11 eV in the final-state part alone). In tests on Al, Cu or Ru, a line moved by 0.02 eV on average and 0.07 at most with the holes twice as far apart, at the same coverage (6 holes, in PBEsol); by 0.01 eV on average and 0.02 at most with a finer k-mesh (6 holes, in PBEsol); by 0.04 eV on average and 0.14 at most with a cutoff of 600 eV and exact projectors (6 holes, in r²SCAN). At the top of a tall species the holes' distance moved one by 0.11 eV. No thicker slab of a metal was tested. No shift of a surface species from a free molecule was checked against measurements, and such a one also has the error of the face's vacuum level. The lines are for this coverage, and include the field of the species in the other cells. In three PBEsol tests outside metals, a quarter of the coverage moved a line by 0.14 to 0.37 eV, or 14 to 27% of the species' change to the vacuum level. A line also depends on its structure: bonds 0.02 Å shorter moved one molecule's Hf 4f by 0.22 eV.", "substrate": {"about": "Its own lines are of a hole in a supercell of 108 atoms of the bulk crystal, at the slab's calculated lattice. The scales' crystals have lattices of their own, so even a pure metal's line can differ a little from the one that sets its scale.", "binding_energy_eV": {"Ti 2p3/2": {"r²SCAN": 453.35, "RPBE": 453.39, "PBEsol": 453.36}, "Si 2p3/2": {"r²SCAN": 98.97, "RPBE": 99.08, "PBEsol": 99.16}}, "clean_face's_work_function_eV": {"r²SCAN": 3.76, "RPBE": 3.66, "PBEsol": 3.84}, "work_function_with_the_species_in_r²SCAN_eV": 4.3}, "lines": [{"line": "Ti 2p3/2", "atom": "Ti1", "which_is": "Ti in Cl3Ti, bonded to 3 Cl, and to 2 Si and 2 Ti of the surface", "atoms_like_it_with_itself": 1, "bond_lengths_ang": {"Cl": [2.35, 2.36, 2.51], "surface Si": [2.38, 2.59], "surface Ti": [3.05, 3.09]}, "height_over_the_clean_face's_outermost_heavy_atom_ang": 2.0, "doubt": "So cases with and without spin compare poorly.", "binding_energy_eV": {"RPBE": 454.39, "PBEsol": 454.36}, "shifts": [{"from": "the substrate's own line", "eV": {"RPBE": 1.0, "PBEsol": 1.0}, "initial-state_part_in_r²SCAN_eV": 1.41, "final-state_part_in_r²SCAN_eV": -0.36}, {"from": "free TiCl4's Ti bonded to 4 Cl", "eV": {"RPBE": -6.54, "PBEsol": -6.34}, "initial-state_part_in_r²SCAN_eV": -3.16, "final-state_part_in_r²SCAN_eV": -3.63}], "in_r²SCAN": {"bader_charge_without_and_with_the_hole_e": [1.43, 1.07], "species'_gain_of_bader_electrons_with_the_hole": 1.28, "correction_for_the_hole's_images_already_included_eV": 0.0}}, {"line": "Cl 2p3/2", "atom": "Cl2", "which_is": "Cl in Cl3Ti, bonded to Ti, and to Ti of the surface", "atoms_like_it_with_itself": 3, "bond_lengths_ang": {"Ti": [2.35], "surface Ti": [2.46]}, "height_over_the_clean_face's_outermost_heavy_atom_ang": 2.5, "binding_energy_eV": {"r²SCAN": 199.29, "RPBE": 199.26, "PBEsol": 199.3}, "shifts": [{"from": "free TiCl4's Cl bonded to Ti", "eV": {"r²SCAN": -2.98, "RPBE": -2.99, "PBEsol": -2.89}, "initial-state_part_in_r²SCAN_eV": -0.81, "final-state_part_in_r²SCAN_eV": -2.17}], "in_r²SCAN": {"bader_charge_without_and_with_the_hole_e": [-0.69, -0.07], "species'_gain_of_bader_electrons_with_the_hole": 0.6, "range_of_the_like_atoms'_initial-state_shifts_from_this_one_eV": [-0.33, 0.02], "correction_for_the_hole's_images_already_included_eV": -0.01}}, {"line": "Cl 2p3/2", "atom": "Cl3", "which_is": "Cl, bonded to Ti of the surface", "atoms_like_it_with_itself": 1, "bond_lengths_ang": {"surface Ti": [2.27]}, "height_over_the_clean_face's_outermost_heavy_atom_ang": 2.4, "binding_energy_eV": {"r²SCAN": 198.07, "RPBE": 198.09, "PBEsol": 198.13}, "shifts": [{"from": "free TiCl4's Cl bonded to Ti", "eV": {"r²SCAN": -4.19, "RPBE": -4.16, "PBEsol": -4.06}, "initial-state_part_in_r²SCAN_eV": -1.92, "final-state_part_in_r²SCAN_eV": -2.27}], "in_r²SCAN": {"bader_charge_without_and_with_the_hole_e": [-0.64, -0.02], "species'_gain_of_bader_electrons_with_the_hole": 0.45, "correction_for_the_hole's_images_already_included_eV": -0.02}}, {"line": "Ti 2p3/2", "atom": "Ti4", "which_is": "surface Ti bonded to 8 Si, and to Cl and Ti of the species", "atoms_like_it_with_itself": 2, "bond_lengths_ang": {"Si": "2.58 to 2.93", "species Cl": [2.47], "species Ti": [3.09]}, "height_over_the_clean_face's_outermost_heavy_atom_ang": 0.0, "binding_energy_eV": {"r²SCAN": 453.99, "RPBE": 453.97, "PBEsol": 453.94}, "shifts": [{"from": "the substrate's own line", "eV": {"r²SCAN": 0.64, "RPBE": 0.58, "PBEsol": 0.58}, "initial-state_part_in_r²SCAN_eV": 0.94, "final-state_part_in_r²SCAN_eV": -0.3}], "in_r²SCAN": {"bader_charge_without_and_with_the_hole_e": [1.32, 0.92], "correction_for_the_hole's_images_already_included_eV": 0.0}}, {"line": "Si 2p3/2", "atom": "Si5", "which_is": "surface Si bonded to Si and 4 Ti, and to Ti of the species", "atoms_like_it_with_itself": 2, "bond_lengths_ang": {"Si": [2.41], "Ti": [2.47, 2.63, 2.76, 2.78], "species Ti": [2.38]}, "height_over_the_clean_face's_outermost_heavy_atom_ang": -0.2, "binding_energy_eV": {"r²SCAN": 98.89, "RPBE": 98.99, "PBEsol": 99.07}, "shifts": [{"from": "the substrate's own line", "eV": {"r²SCAN": -0.08, "RPBE": -0.09, "PBEsol": -0.09}, "initial-state_part_in_r²SCAN_eV": -0.1, "final-state_part_in_r²SCAN_eV": 0.02}], "in_r²SCAN": {"bader_charge_without_and_with_the_hole_e": [-0.61, -1.2], "range_of_the_like_atoms'_initial-state_shifts_from_this_one_eV": [0.0, 0.2], "correction_for_the_hole's_images_already_included_eV": 0.0}}, {"line": "Ti 2p3/2", "atom": "Ti6", "which_is": "surface Ti bonded to 8 Si, and to Cl of the species", "atoms_like_it_with_itself": 2, "bond_lengths_ang": {"Si": "2.60 to 2.89", "species Cl": [2.64]}, "height_over_the_clean_face's_outermost_heavy_atom_ang": 0.0, "binding_energy_eV": {"r²SCAN": 454.08, "RPBE": 454.05, "PBEsol": 454.02}, "shifts": [{"from": "the substrate's own line", "eV": {"r²SCAN": 0.72, "RPBE": 0.66, "PBEsol": 0.66}, "initial-state_part_in_r²SCAN_eV": 1.16, "final-state_part_in_r²SCAN_eV": -0.44}], "in_r²SCAN": {"bader_charge_without_and_with_the_hole_e": [1.32, 0.92], "range_of_the_like_atoms'_initial-state_shifts_from_this_one_eV": [0.0, 0.07], "correction_for_the_hole's_images_already_included_eV": 0.0}}], "agreement_of_the_functionals": {"shifts_whose_sign_they_agree_on": 6, "shifts_whose_sign_they_disagree_on": 0, "other_shifts_within_0.1_eV_of_zero_in_one_or_more": 1, "their_mean_span": "0.12 eV, or 5% of the shifts' mean size"}, "clean_face's_top_atoms'_binding_energies_in_r²SCAN_eV": ["Si bonded to 2 Si and 4 Ti, 0.1 Å deep: 99.04", "Ti bonded to 8 Si, 0.1 Å deep: 453.74", "Ti bonded to 10 Si, 2.2 Å deep: 453.35", "Ti bonded to 10 Si, 2.1 Å deep: 453.68", "Si bonded to 2 Si and 5 Ti, 2.2 Å deep: 99.11"], "structure": {"about": "In Å, with z along the outward normal. The atoms with lines are numbered, and the rest of the species and the slab's nearest atoms follow.", "cell_ang": [[12.547, 0.0, 0.0], [-1.763, 12.492, 0.0], [0.0, 0.0, 19.0]], "atoms": ["Ti1 0.00 0.00 0.00", "Cl2 -0.85 -2.13 0.53", "Cl3 -4.42 0.93 0.40", "Ti4 0.12 2.39 -1.95", "Si5 0.94 -0.10 -2.18", "Ti6 3.64 -0.70 -1.94", "Cl 2.39 -0.64 0.38", "Cl 0.08 2.30 0.52", "Ti -4.43 0.91 -1.87", "Si 0.54 1.18 -4.18", "Ti -0.83 -2.21 -1.94", "Ti 1.46 -1.48 -4.16", "Si -1.65 0.30 -1.98", "Si 4.16 -2.02 -4.12", "Si 2.84 1.78 -2.12", "Si -0.36 3.74 -4.15", "Si 3.24 0.61 -4.18", "Si -0.74 4.92 -2.05", "Si 1.94 -2.92 -2.14", "Si 6.37 -1.39 -2.08", "Si 4.55 -3.37 -1.99", "Si 1.83 4.69 -2.08", "Si 5.38 1.60 -2.08", "Si -2.71 3.11 -2.10", "Si -1.27 -0.92 -4.12", "Ti -2.15 1.67 -4.12", "Ti 2.36 3.24 -4.15", "Ti 5.91 0.12 -4.11"]}, "run_times": ["the ground state of a slab in VASP, in PBEsol and then RPBE and then r²SCAN (101 atoms): 2,073 s on 16 vCPUs (AMD EPYC).", "a core hole of a slab in VASP, in PBEsol and then RPBE and then r²SCAN, 6 runs (101 atoms): 2,062 to 4,499 s each on 16 vCPUs (AMD EPYC, Intel Xeon)."]}